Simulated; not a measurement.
{"material": "amorphous Zr₅₅B₂₀Cu₁₄Si₁₁", "family": "amorphous metals", "design": {"base": "Zr", "second": "Cu", "second_percent": 14, "third": "B", "third_percent": 20, "fourth": "Si", "fourth_percent": 11}, "nominal_atomic_percent": {"B": 20.0, "Cu": 14.0, "Si": 11.0, "Zr": 55.0}, "method": "The learned potential PET-MAD-S 1.6 cooled 6 melts of about 100 atoms (starting temperature 3500 to 4000 K) at 95 to 110 K/ps, with its pressure corrected to DFT's, to 45% of their starting temperature, and then to 300 K in a few ps. r²SCAN then relaxed each glass's atoms and volume at 0 K. So fast a quench leaves more disorder than a real glass has, and the composition may really crystallise or unmix. VASP then calculated the cells in r²SCAN at one k-point, without spin. A cell counts as relaxed if no force is over 0.15 eV/Å. A learned potential proposes how the ions follow a strain, and directions in which it slides are pinned. That can leave one cell's modulus a fifth too high. The moduli are Voigt's averages, an upper bound. Neighbours are counted within the mean of their solid-angle shells (but within 0.4 Å of the sum of their covalent radii for a pair of B or P with B, Si, P or Ge), and their means are over the atoms. The mean bond length averages each kind of bond's median. In the list of neighbours alone, the pairs of Zr with any metal are instead counted up to the first minimum in each pair's radial distribution function, pooled over our metallic glasses: 3.82 Å for Cu–Zr and 4.18 Å for Zr–Zr. Those minima are broad, and cutoffs that were 0.1 Å shorter would lower the count around Zr by 1%. The longest of those pairs needn't touch. The solid-angle shells leave out a large atom's furthest neighbours, so the mean coordination number is under this list's average of 12.8, and the mean bond length is shorter than it would be over this list's pairs. Counts up to those minima weren't in the check against measurements. The formation energy is from the elements' crystals and molecules, whose runs had their own cutoff and k-meshes, with no correction.", "check_against_measurements": {"summary": "Against measurements on amorphous metals, this method's mean error, and its root-mean-square error in a change, were: density 3% high and 9% (31 cases); Young's modulus 9% low and 17% (58 cases, and 2 with no value). Over amorphous materials of all sorts, they were 1% high and 2% for 50 bond lengths, and 1% high and 13% for 53 coordination numbers. No formation energy or thermal conductivity was compared. Magnetisations were compared almost only for alloys rich in Fe, Co and Ni. The spins start parallel, so a dilute alloy can keep a moment here and really be no ferromagnet, as Co₄₅Y₅₅ did, with 0.12 T.", "properties": {"density": {"bar": "missed, with an error in a change of 9%, against a bar of 5.5% and 80% for predicting no change", "least_change_taken_as_resolved": "10%"}, "Young's modulus": {"bar": "missed, with an error in a change of 17% (20% among films), against a bar of 11% and 81% for predicting no change", "least_change_taken_as_resolved": "22%"}}}, "density_g_per_cm3": {"mean": 6.241, "standard_error": 0.013, "cells": 6}, "youngs_modulus_gpa": null, "mean_coordination": {"mean": 11.41, "standard_error": 0.047, "cells": 6}, "mean_bond_length_angstrom": {"mean": 2.876, "standard_error": 0.002, "cells": 6}, "formation_energy_ev_per_atom": {"mean": -0.329, "standard_error": 0.006, "cells": 6}, "reuss_lower_bound_on_youngs_modulus_gpa": null, "neighbours": {"B": {"B": {"number": 1.033, "median_distance_angstrom": 1.736}, "Cu": {"number": 0.642, "median_distance_angstrom": 2.297}, "Si": {"number": 0.15, "median_distance_angstrom": 2.107}, "Zr": {"number": 6.325, "median_distance_angstrom": 2.535}}, "Cu": {"B": {"number": 0.917, "median_distance_angstrom": 2.297}, "Cu": {"number": 1.714, "median_distance_angstrom": 2.608}, "Si": {"number": 0.869, "median_distance_angstrom": 2.491}, "Zr": {"number": 7.631, "median_distance_angstrom": 2.878}}, "Si": {"B": {"number": 0.273, "median_distance_angstrom": 2.107}, "Cu": {"number": 1.106, "median_distance_angstrom": 2.491}, "Si": {"number": 0.455, "median_distance_angstrom": 2.584}, "Zr": {"number": 7.788, "median_distance_angstrom": 2.823}}, "Zr": {"B": {"number": 2.3, "median_distance_angstrom": 2.535}, "Cu": {"number": 1.942, "median_distance_angstrom": 2.878}, "Si": {"number": 1.558, "median_distance_angstrom": 2.823}, "Zr": {"number": 9.776, "median_distance_angstrom": 3.339}}}, "notes_on_the_results": {"why_null": "Values of youngs_modulus_gpa and reuss_lower_bound_on_youngs_modulus_gpa that aren't known to be sound are left out."}, "run_times": ["melt and quench on the learned potential PET-MAD-S 1.6 (with VASP's single points, to correct its pressure), 6 runs (100 atoms): 5,923 to 7,744 s each on 4 vCPUs (AMD EPYC).", "r²SCAN relaxation in VASP, 6 runs (100 atoms): 1,640 to 2,756 s each on 16 vCPUs (AMD EPYC, Intel Xeon).", "r²SCAN elastic constants in VASP, 6 runs (100 atoms): 2,006 to 2,437 s each on 16 vCPUs (AMD EPYC, Intel Xeon)."]}